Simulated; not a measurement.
{"title": "On AlN(0001), with three F for every four top Al atoms, one Al atom takes 1 acac in exchange for the surface's halide", "sort": "ligand exchange", "process": "A model of a step in thermal atomic layer etching. Materials and reagents are varied systematically, so this pair needn't be a known or workable etch.", "surface": "AlN(0001), with three F for every four top Al atoms. The reacting atom is one of the top Al atoms, chosen for its bonds to F. It starts with 3 N and 3 F as neighbours, of which no F is terminal.", "notation": "Each energy is that of its equation's right side less the left, so it's negative where energy is released. What isn't in square brackets is a gas. acac is acetylacetonate.", "series": [{"series": "On fluorides and fluorinated surfaces, a metal atom takes 1 acac in exchange for the surface's halide", "what_changes": "the surface", "here": "AlN(0001), with three F for every four top Al atoms"}, {"series": "On AlN(0001), with three F for every four top Al atoms, one Al atom takes 1 of an anionic ligand in exchange for the surface's halide", "what_changes": "the ligand", "here": "acac"}, {"series": "On AlN(0001), with three F for every four top Al atoms, one Al atom takes one acac after another", "what_changes": "their number", "here": 1}], "method": {"slab": "The slab was cut from the bulk crystal, with 4 bilayers, and H on three in four of the back's N atoms, which fills its bands. The lowest 2 bilayers and those H are held. A search with a learned potential then led to a lower form of its top, which DFT confirmed and relaxed. For this record DFT relaxed all but the 76 held atoms of the slab's 152 (Al₆₄N₆₄H₁₂F₁₂), in a periodic cell of 12.42 by 12.42 Å at 120° (1.33 nm²) that is 30 Å high.", "dft": "Plane-wave PAW DFT in our DFT code, with a cutoff of 570 eV (around which the plane waves fade out), a 2×2 mesh of k-points shifted from Γ by 0.5 and 0.5 of a step, Gaussian smearing of 0.02 eV and a dipole correction. Each gas is one molecule in a box, at the same cutoff. Structures were converged on r²SCAN+rVV10's own forces, to 0.03 eV/Å unless a doubt says otherwise, by our optimiser, in which a learned potential only chooses the next point. Each energy is then a single point with a search for lower electronic states, magnetic ones included. The values in HSE06-D3(BJ), rev-vdW-DF2, RPBE and ωB97M-V are such single points on r²SCAN+rVV10's structures, and not those methods' own minima or saddles. RPBE has no dispersion term, so can put a state that dispersion binds, as it does a large adsorbed molecule, far too high.", "search": "Each changed surface was searched with the potential PET-MAD-S 1.6, learned from r²SCAN without spin, with D3(BJ) added, in 192 relaxations from random starts, short hot dynamics, ligands placed anew and hops of anions. Only forms in which every ligand is whole and bonded to the reacting atom, and no other metal atom has moved by over 1.6 Å, were counted. Molecules' shapes and spins were searched with the learned potential OrbMol-v2. DFT relaxed the lowest one or few of each, and its own lowest is given. A lower form may exist."}, "known_errors": ["This sort missed our check against the temperatures at which chlorosilanes and TiCl₄ begin to etch fluoride powders, which tests only an order. Over 17 cases, the energy of an atom's whole removal from one flat face in r²SCAN+rVV10 put 28 of 38 like pairs (74%) in the measured order, where the mark was 75% and chance gives 50%. Those cases rest on seven slabs, and no other ligand or sort of surface was tested.", "A search with twice the effort and another seed led DFT to a form of one of the changed surfaces over 0.1 eV lower in 11 of 46 repeated cases (by up to 1.33 eV). Those repeats were made without any deeper search. On halides, slabs with 1.5 to 2.1 times the atoms changed 12 cases' energies by 0.076 eV on average (2.1% of their mean size), and by at most 0.22. VASP, on the same structures and where it found the same total moments, changed 26 cases' energies by 0.035 eV on average (1.3% of their mean size), and by at most 0.18. A finer k-mesh changed 24 cases' energies by 0.007 eV on average (0.2% of their mean size), and by at most 0.08.", "With two or more ligands on the atom, one search alone can miss a far lower form. ", "Molecules and crystals passed our check of the changes between like cases, against measured or tabulated enthalpies, which include the vibrations that these energies lack. r²SCAN+rVV10's mean errors, with their shares of the enthalpies' mean size, were 0.17 eV (5%) for 19 sublimations of halides, 0.10 eV (9%) for 13 gaseous dimers and adducts, 0.31 eV (33%) for 9 gas reactions that each exchange two to four F for Cl (half of it from InF₃ alone) and 0.33 eV (35%) for 4 reactions that form gaseous acetylacetonates. In the first two groups its values mostly lie above the enthalpies. On r²SCAN+rVV10's structures the four shares were 4, 8, 50 and 52% in HSE06-D3(BJ); 11, 10, 39 and 46% in rev-vdW-DF2; 43, 42, 41 and 53% in RPBE; 4, 5, 35 and 24% in ωB97M-V.", "Energies are electronic ones, extrapolated to no smearing, with no zero-point, thermal or entropy terms and no spin–orbit coupling. They hold for this slab and coverage, and the slab's size wasn't varied for this case.", "These are differences between minima. No barrier was calculated, nor any decomposition of the ligands, and each gas is the one written molecule, though some would condense or form larger ones."], "doubts": ["Some of these results are doubtful; see the notes after them."], "values": [{"quantity": "energy to take up the last ligand from its acid", "definition": "[the starting surface] + Hacac → [the surface with 1 acac on its Al atom and 1 F fewer] + HF", "eV": {"r²SCAN+rVV10": -2.2, "HSE06-D3(BJ)": -2.39, "rev-vdW-DF2": -1.87, "RPBE": -1.07, "ωB97M-V": -2.2}, "agreement": "The 4 methods with dispersion agree on the sign, and span 0.52 eV, or 24% of r²SCAN+rVV10's value. RPBE, without dispersion, has the same sign as r²SCAN+rVV10."}, {"quantity": "energy to take up the last ligand from another reagent", "definition": "[the starting surface] + Sn(acac)₂ → [the surface with 1 acac on its Al atom and 1 F fewer] + SnF(acac)", "eV": {"r²SCAN+rVV10": -2.43, "HSE06-D3(BJ)": -2.62, "rev-vdW-DF2": -2.14, "RPBE": -1.64, "ωB97M-V": -2.35}, "agreement": "The 4 methods with dispersion agree on the sign, and span 0.48 eV, or 20% of r²SCAN+rVV10's value. RPBE, without dispersion, has the same sign as r²SCAN+rVV10."}], "notes": ["With 1 acac, 7 of the surface's own F have gone to new sites, and that state's energy includes this, on which the methods can differ much."], "states": {"about": "All of these are r²SCAN+rVV10's, unless a key names another method. An atom's number is its place in the cell, and a bonded neighbour is any atom within about 1.3 times the sum of the covalent radii. A slab's gap and edges are those of the whole thin slab at its k-points, surface states and underside included, so they aren't the material's own. Those points omit Γ, so they can overstate even the slab's gap, and serve only to compare states. The dipole is the whole cell's, and is positive where its positive end is on top. Numbers differ from state to state. Positions are those of the reacting atom, its ligands and their bonded neighbours, or of the atoms around a vacancy, with the vacuum along +z.", "each": [{"state": "the starting surface", "formula": "Al₆₄N₆₄H₁₂F₁₂", "bonded_neighbours_Å": {"Al123": "N107 1.96, N109 1.96, N102 1.96, F149 2.02, F147 2.03, F141 2.03"}, "bonds_that_tie_it_to_the_surface_Å": {"Al123": [1.96, 1.96, 1.96, 2.02, 2.03, 2.03]}, "bader_charges_e": {"Al123": 2.57}, "gap_eV": {"r²SCAN+rVV10": 3.6, "HSE06-D3(BJ)": 4.09}, "band_edges_from_the_vacuum_eV": {"r²SCAN+rVV10": {"highest_filled": -8.65, "lowest_empty": -5.05}, "HSE06-D3(BJ)": {"highest_filled": -9.32, "lowest_empty": -5.23}}, "dipole_e_Å": -3.21, "positions_Å": "N102 6.21 7.08 14.36; N107 3.17 7.21 14.36; N109 4.58 4.52 14.36; Al123 4.66 6.27 15.23; F141 3.05 5.74 16.34; F147 5.00 7.93 16.34; F149 5.92 5.15 16.34"}, {"state": "the surface with 1 acac on its Al atom and 1 F fewer", "formula": "Al₆₄C₅H₁₉N₆₄O₂F₁₁", "other_starts_relaxed_by_dft_lie_higher_by_eV": [0.0, 0.1, 0.15], "bonded_neighbours_Å": {"Al123": "O152 1.72, N102 1.89, N109 1.90, N107 1.91"}, "bonds_that_tie_it_to_the_surface_Å": {"Al123": [1.89, 1.9, 1.91]}, "ligands'_bonds_to_metal_atoms_Å": ["acac: O152–Al123 1.72, O158–Al113 1.72"], "rise_from_its_starting_place_Å": -0.13, "bader_charges_e": {"Al123": 2.53, "O152": -1.44, "O158": -1.43, "sum over the ligands": -0.82}, "gap_eV": {"r²SCAN+rVV10": 2.3, "HSE06-D3(BJ)": 2.61}, "band_edges_from_the_vacuum_eV": {"r²SCAN+rVV10": {"highest_filled": -7.0, "lowest_empty": -4.69}, "HSE06-D3(BJ)": {"highest_filled": -7.48, "lowest_empty": -4.87}}, "dipole_e_Å": -2.95, "positions_Å": "N102 6.19 7.14 14.45; N107 3.10 7.25 14.54; N109 4.64 4.48 14.44; Al113 3.09 3.60 15.08; Al123 4.64 6.26 15.10; O152 4.57 6.18 16.82; C153 4.63 5.92 18.08; C154 5.45 6.85 18.89; C155 3.98 4.85 18.68; C156 3.25 3.83 18.06; C157 2.61 2.76 18.87; O158 3.11 3.74 16.79; H159 5.10 7.87 18.74; H160 5.44 6.59 19.94; H161 6.47 6.82 18.50; H162 4.06 4.78 19.75; H163 2.73 2.92 19.93; H164 1.55 2.71 18.59; H165 3.05 1.80 18.57"}, {"state": "Hacac", "formula": "C₅H₈O₂", "bonded_neighbours_Å": {"H1": "O8 1.03"}, "bader_charges_e": {"H1": 0.65, "O8": -1.2}}, {"state": "HF", "formula": "HF", "bonded_neighbours_Å": {"H1": "F2 0.92"}, "bader_charges_e": {"H1": 0.72, "F2": -0.72}}, {"state": "Sn(acac)₂", "formula": "SnC₁₀H₁₄O₄", "bonded_neighbours_Å": {"Sn1": "O8 2.15, O22 2.15, O2 2.26, O16 2.26"}, "bader_charges_e": {"Sn1": 1.45, "O22": -1.25}}, {"state": "SnF(acac)", "formula": "SnC₅H₇O₂F", "bonded_neighbours_Å": {"Sn1": "F2 1.96, O9 2.13, O3 2.13"}, "bader_charges_e": {"Sn1": 1.44, "F2": -0.76, "O9": -1.25}}]}, "notes_on_the_results": {"doubts": ["The slab is undoped, so the field of the crystal's spontaneous polarisation isn't screened by carriers. Its lowest empty level lies at its back, which narrows its gap and can take an adsorbate's electron."]}, "run_times": ["r²SCAN+rVV10 relaxation in our DFT code, with the learned potential PET-MAD choosing the steps, 5 runs (152 to 165 atoms): 116 to 335 s each on 16 vCPUs (AMD EPYC, Intel Xeon).", "r²SCAN+rVV10 single point in our DFT code, with a search for lower electronic states, 5 runs (152 to 165 atoms): 199 to 521 s each on 16 vCPUs (AMD EPYC, Intel Xeon).", "search for low forms with the learned potential PET-MAD and D3(BJ), 2 runs (152 to 165 atoms): 3,574 to 4,110 s each on 16 vCPUs (AMD EPYC, Intel Xeon).", "rev-vdW-DF2 single point in our DFT code, with a search for lower electronic states, 2 runs (152 to 165 atoms): 293 to 305 s each on 16 vCPUs (Intel Xeon).", "RPBE single point in our DFT code, with a search for lower electronic states, 2 runs (152 to 165 atoms): 114 to 251 s each on 16 vCPUs (AMD EPYC, Intel Xeon).", "HSE06-D3(BJ) single point in our DFT code, with a search for lower electronic states, 2 runs (152 to 165 atoms): 786 to 963 s each on 16 vCPUs (AMD EPYC).", "ωB97M-V single point in our DFT code, with a search for lower electronic states (152 atoms): 5,184 s on 16 vCPUs (Intel Xeon).", "a run of our DFT code that needed more memory (165 atoms): 2,555 s on 16 vCPUs (Intel Xeon).", "ωB97M-V single point in our DFT code, with a search for lower electronic states (165 atoms): 79 s on one H100.", "search for a molecule's low forms with the learned potential OrbMol-v2, 4 runs (2 to 29 atoms): 16 to 932 s each on 8 vCPUs (AMD EPYC).", "r²SCAN+rVV10 relaxation of a molecule in our DFT code, with the learned potential OrbMol-v2 choosing the steps, 4 runs (2 to 29 atoms): 12 to 823 s each on 16 vCPUs (AMD EPYC).", "r²SCAN+rVV10 single point of a molecule in our DFT code, with a search for lower electronic states, 3 runs (2 to 16 atoms): 32 to 53 s each on 8 vCPUs (AMD EPYC).", "rev-vdW-DF2 single point of a molecule in our DFT code, with a search for lower electronic states, 3 runs (2 to 16 atoms): 18 to 34 s each on 8 vCPUs (AMD EPYC).", "RPBE single point of a molecule in our DFT code, with a search for lower electronic states, 3 runs (2 to 16 atoms): 9 to 20 s each on 8 vCPUs (AMD EPYC).", "HSE06-D3(BJ) single point of a molecule in our DFT code, with a search for lower electronic states, 3 runs (15 to 29 atoms): 13 to 19 s each on one H200.", "ωB97M-V single point of a molecule in our DFT code, with a search for lower electronic states, 3 runs (15 to 29 atoms): 21 to 29 s each on one H200.", "HSE06-D3(BJ) single point of a molecule in our DFT code, with a search for lower electronic states (2 atoms): 19 s on 8 vCPUs (AMD EPYC).", "ωB97M-V single point of a molecule in our DFT code, with a search for lower electronic states (2 atoms): 66 s on 8 vCPUs (AMD EPYC).", "r²SCAN+rVV10 single point of a molecule in our DFT code, with a search for lower electronic states (29 atoms): 47 s on 16 vCPUs (AMD EPYC).", "rev-vdW-DF2 single point of a molecule in our DFT code, with a search for lower electronic states (29 atoms): 32 s on 16 vCPUs (AMD EPYC).", "RPBE single point of a molecule in our DFT code, with a search for lower electronic states (29 atoms): 17 s on 16 vCPUs (AMD EPYC)."]}